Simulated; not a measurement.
{"formula": "LiCaGaN2", "space_group": "P2_1/c", "property": "Seebeck coefficient against doping and temperature", "of": {"carriers": "electrons"}, "method": {"name": "Boltzmann equation at a constant relaxation time, on r²SCAN's bands with spin–orbit coupling", "program": "The DFT code and BoltzTraP2 26.3.1", "known_error": "In our only tests with gaps over 1 eV in r²SCAN, on three oxides and TiCoSb, whose gaps reach 2.2 eV, it fell short of all 14 measured coefficients, typically by a third."}, "notes": ["BoltzTraP2 interpolated the bands from 304 k-points that symmetry leaves distinct, and misses further points near the edges by about 3 meV.", "Each mass is that of one parabolic band with as many electrons and the same conductivity or Seebeck coefficient.", "The values without an axis are for grains of all orientations side by side. In so low a symmetry the axes are the conductivity's principal ones, which are found anew at each doping and temperature.", "While one sign of carrier conducts, the coefficient depends on how the relaxation time changes with energy, and not on its length. The second set of values has scattering in proportion to the density of states, which in doped crystals missed measurements by more, nearly always falling short, and sometimes had the wrong sign.", "Doping only moves the Fermi level in the static crystal's bands, which is crude at 10²¹ per cm³. Phonon drag and polarons are left out, and whether the crystal can be so doped or so heated isn't calculated.", "The remaining notes are on the crystal's structure and ground state.", "The gap in r²SCAN is typically 20 to 30% too narrow, by our tests."], "caution": "Some of these results are doubtful; see the notes after them.", "structure": {"cell": {"a": 5.77, "b": 6.909, "c": 5.876, "beta": 90.04}, "sites": [["Li", "4e", 0.1317, 0.105, 0.0895], ["Ca", "4e", 0.4778, 0.1269, 0.7573], ["Ga", "4e", 0.1237, 0.6402, 0.0786], ["N", "4e", 0.2209, 0.1111, 0.4299], ["N", "4e", 0.2392, 0.638, 0.402]], "relaxed_in": "r²SCAN", "starting_structure": "a calculated one from the Materials Project"}, "values": {"net_doping_per_cm3": [1e+18, 1e+19, 1e+20, 1e+21], "seebeck_coefficient_microvolt_per_K": {"300 K": [-337, -155, -61, -51], "600 K": [-448, -259, -141, -91], "900 K": [-558, -367, -217, -121]}, "seebeck_coefficient_with_scattering_by_density_of_states_microvolt_per_K": {"300 K": [-285, -113, 10, -16], "600 K": [-373, -183, -23, -3], "900 K": [-438, -244, -70, 2]}, "seebeck_coefficient_by_axis_microvolt_per_K": {"best conducting": {"300 K": [-337, -155, -52, -51], "600 K": [-439, -248, -140, -87], "900 K": [-550, -374, -231, -112]}, "second": {"300 K": [-336, -155, -70, -61], "600 K": [-455, -268, -132, -110], "900 K": [-550, -341, -240, -146]}, "third": {"300 K": [-337, -155, -63, -33], "600 K": [-452, -264, -152, -66], "900 K": [-576, -386, -176, -92]}}, "conductivity_over_relaxation_time_1e18_per_ohm_m_s": {"300 K": [0.092, 0.9, 7.4, 42], "600 K": [0.083, 0.81, 6.5, 41], "900 K": [0.066, 0.65, 5.6, 38]}, "conductivity_over_relaxation_time_by_axis_1e18_per_ohm_m_s": {"best conducting": {"300 K": [0.11, 1.0, 8.4, 55], "600 K": [0.094, 0.91, 6.8, 51], "900 K": [0.069, 0.68, 6.1, 46]}, "second": {"300 K": [0.089, 0.86, 7.2, 45], "600 K": [0.081, 0.79, 6.7, 45], "900 K": [0.068, 0.66, 5.5, 45]}, "third": {"300 K": [0.082, 0.8, 6.6, 27], "600 K": [0.074, 0.72, 6.0, 26], "900 K": [0.062, 0.61, 5.2, 24]}}, "fermi_level_above_the_conduction_band_bottom_eV": {"300 K": [-0.03, 0.04, 0.22, 0.43], "600 K": [-0.13, 0.0, 0.18, 0.41], "900 K": [-0.27, -0.09, 0.12, 0.39]}, "conductivity_mass_in_electron_masses": {"300 K": [0.3, 0.31, 0.38, 0.66], "600 K": [0.34, 0.35, 0.43, 0.69], "900 K": [0.42, 0.43, 0.5, 0.73]}, "seebeck_mass_in_electron_masses": {"300 K": [0.29, 0.3, 0.45, 1.7], "600 K": [0.35, 0.37, 0.6, 1.6], "900 K": [0.55, 0.58, 0.8, 1.5]}, "highest_power_factor_over_relaxation_time_1e10_W_per_m_K2_s": {"300 K": 11, "600 K": 34, "900 K": 57}, "doping_at_that_power_factor_per_cm3": {"300 K": 1e+21, "600 K": 1e+21, "900 K": 1e+21}, "seebeck_coefficient_at_that_power_factor_microvolt_per_K": {"300 K": -52, "600 K": -92, "900 K": -121}, "with_a_coefficient_of_at_least_100_microvolt_per_K": {"highest_power_factor_over_relaxation_time_1e10_W_per_m_K2_s": {"300 K": 2.2, "600 K": 33}, "doping_at_that_power_factor_per_cm3": {"300 K": 1e+19, "600 K": 8e+20}, "seebeck_coefficient_at_that_power_factor_microvolt_per_K": {"300 K": -134, "600 K": -101}}, "gap_of_these_bands_eV": 2.8}, "ground_state": {"method": "r²SCAN", "program": "dft", "energy_above_hull_meV_per_atom": 0, "magnetic_order": "none"}, "notes_on_the_results": {"notes": ["The bands have a gap of 2.80 eV, against a gap of 2.80 eV without spin–orbit coupling.", "Within 0.3 eV of their bottom, the conduction bands have minima at Γ (one valley) and at the zone-boundary point k = (0, 0, 0.5) (one valley, shared by 2 bands, 0.27 eV higher). Here k is in the reciprocal axes of the conventional cell. Valleys with a barrier of under 15 meV between them count as one.", "The highest power factor is sought among the dopings of 10¹⁷ to 10²¹ per cm³ that give the coefficient the carriers' own sign, and leave the Fermi level within 0.5 eV of the gap. At 900 K it is still rising at one of those limits. At 300 and 600 K its coefficient is under 100 μV/K in size, so the carriers' own conduction of heat would leave a poor thermoelectric."]}, "run_times": {"this_property": ["r²SCAN+SOC single point with band energies, 3 runs (20 atoms, 36 k-points): from 24 s (bands at 53 k-points) to 57 s (bands at 155 k-points) on 16 vCPUs (AMD EPYC), summing to 2.1 min.", "BoltzTraP2, band interpolation and Boltzmann transport (20 atoms, 13 bands, 304 irreducible k-points): 7 s on 4 vCPUs (AMD EPYC).", "BoltzTraP2, band interpolation and search for valleys (20 atoms, 13 bands, 304 irreducible k-points): 3 s on 4 vCPUs (AMD EPYC).", "Together these used 34 vCPU-minutes."]}}